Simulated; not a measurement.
{"formula": "KCoZnH6", "space_group": "P312", "property": "relaxed structure and formation energy", "method": {"name": "r²SCAN", "program": "dft", "known_error": "On compounds other than oxides and halides in our tests, it missed measured formation enthalpies by 0.06 eV per atom and volumes by 1.6% on average. Its competing phases and elements may have used any of our builds. Put on one zero, their energies agreed within 0.13 meV per atom in nine of ten, but about one magnetic run in fifty ended in another state."}, "notes": ["A learned potential took the relaxation's first steps, and DFT finished it. No distortion of lower symmetry was looked for, except any that an order of spins or orbitals brings, so the crystal may be unstable against one.", "The hull is built from a list of measured and predicted phases of these elements, in the same method. Most of those were relaxed by a learned potential and then loosely by DFT, which in a few left the potential's cell as it was.", "In our tests the cohesive energies of 22 transition metals missed by 0.4 eV per atom on average, and a compound carries its elements' errors in proportion.", "The formation energy leaves out zero-point energy, which matters with so much hydrogen.", "Our list of phases has no other structure of this formula, so none was compared.", "The gap in r²SCAN is typically 20 to 30% too narrow, by our tests."], "values": {"formation_energy_eV_per_atom": -0.159, "energy_above_hull_meV_per_atom": 0, "cohesive_energy_eV_per_atom": 2.5, "band_gap_eV": 2.05, "gap_is_direct": false, "least_direct_gap_eV": 2.21, "density_g_per_cm3": 2.93, "volume_Å3_per_atom": 10.66, "magnetic_order": "none", "dimensions_of_bonding": 3, "is_polar": false, "nearest_neighbours_Å": {"Co–H": 1.53, "Zn–H": 1.84, "K–H": 2.51}, "neighbours": {"K": "6 H at 2.51 Å", "Co": "6 H at 1.53 Å and 3 Zn at 2.56 Å [CoH₆ octahedron, angles 87 to 96°]", "Zn": "6 H at 1.84 Å and 3 Co at 2.56 Å [ZnH₆ octahedron, angles 73 to 97°]", "H": "1 Co at 1.53 Å, 1 Zn at 1.84 Å and 1 K at 2.51 Å"}, "shortest_distances_of_other_pairs_Å": {"K–Co": 3.8, "K–Zn": 3.8}, "lowest_mixture_of_other_formulas": [{"formula": "K2CoH7", "space_group": "P4_2nm", "share_of_atoms": 0.556, "formation_energy_eV_per_atom": -0.233, "structure_is_from": "our own calculations"}, {"formula": "H2", "share_of_atoms": 0.278}, {"formula": "Co2Zn3", "space_group": "P4_132", "share_of_atoms": 0.121, "formation_energy_eV_per_atom": -0.069, "structure_is_from": "our own calculations"}, {"formula": "Co2Zn11", "space_group": "I-43m", "share_of_atoms": 0.045, "formation_energy_eV_per_atom": -0.065, "structure_is_from": "the Materials Project"}], "energy_above_that_mixture_meV_per_atom": -19}, "structure": {"cell": {"a": 4.441, "c": 5.615}, "sites": [["K", "1a", 0, 0, 0], ["Co", "1d", "1/3", "2/3", 0.5], ["Zn", "1f", "2/3", "1/3", 0.5], ["H", "6l", 0.0515, 0.4004, 0.3339]], "relaxed_in": "r²SCAN", "before_relaxation": {"source": "a calculated one from the Alexandria database", "space_group": "P312", "cell": {"a": 4.46, "c": 5.585}, "sites": [["K", "1a", 0, 0, 0], ["Co", "1d", "1/3", "2/3", 0.5], ["Zn", "1f", "2/3", "1/3", 0.5], ["H", "6l", 0.053, 0.4026, 0.3298]]}}, "notes_on_the_results": {"notes": ["Through its 6 H, Co shares edges with 3 Zn. Through its 6 H, Zn shares edges with 3 Co. That count leaves out K.", "The formation energy is relative to bcc K, ferromagnetic fcc Co (lower in r²SCAN than its usual form), hcp Zn and H₂ molecules.", "The relaxed crystal is itself among the listed phases, one from Alexandria.", "No moments survive from a start with parallel spins.", "The band gap is indirect, from a point near k = (0, 0, 0.33) to a point near k = (0.33, 0.33, 0.42). The least direct gap lies at a point near k = (0.33, 0.33, 0.42). Here k is in the reciprocal axes of the conventional cell."]}, "run_times": {"relaxation_and_ground_state": ["The learned potential PET-OMat, first guess at the structure, which DFT may not use (9 atoms): 9 s on 4 vCPUs (AMD EPYC).", "r²SCAN single point, 2 runs (9 atoms): 7 s (100 k-points, spin-polarised) and 10 s (567 k-points) on 4 vCPUs (Intel Xeon).", "r²SCAN relaxation (9 atoms, 100 k-points, 5 steps): 7 s on 4 vCPUs (Intel Xeon).", "r²SCAN single point with band energies, 3 runs (9 atoms, 100 k-points): from 6 s (bands at 14 k-points) to 9 s (bands at 90 k-points) on 4 vCPUs (Intel Xeon), summing to 22 s.", "Together these used 3.7 vCPU-minutes."]}}